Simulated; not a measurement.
{"material": "amorphous Si₀.₉Mg₀.₁O₁.₉ on 4H-SiC", "family": "amorphous insulators on GaN and silicon carbide", "design": {"channel": "4H-SiC", "host": "Si", "guest": "Mg", "share": 0.1, "nitrogen": 0}, "what": "one periodic stack of amorphous Si₀.₉Mg₀.₁O₁.₉ and 4H-SiC(0001), with two interfaces", "formula": "Mg4C120H24O84Si154", "method": "Quenched from the melt with the learned potential PET-MAD, and partly relaxed in r²SCAN with the channel's inner planes held. The barriers use this stack's line-up, HSE06 edges for the channel, and dielectric-dependent PBE0 edges for the vibrating glass. The channel is two mirrored halves, whose backs are capped with hydrogen and face each other across a gap.", "check_against_measurements": {"summary": "Barriers for holes were compared with 18 photoemission values from three groups, mostly of simple oxides on GaN. A change of insulator within one group's values was 0.63 eV off, against 1.03 eV for predicting no change, but among the metal oxides alone it was hardly better than predicting no change. Barriers for electrons failed the same check (1.6 eV off, no better than no change), and oxynitrides, the interface's own dipole and the other properties are unchecked.", "properties": {"barrier for holes": {"bar": "missed, with an error in a change of 0.63 eV, where 0.5 was allowed and predicting no change gives 1.03", "least_change_taken_as_resolved": "0.65 eV"}}, "failed": {"barrier for electrons": "an error in a change of 1.63 eV, against a bar of 0.50 and 1.60 for predicting no change"}}, "known_limit": "Against 12 measured cases on GaN and SiC, ten of this method's conduction edges were within about 0.8 eV, as often high as low. MgO's was about 3 eV too low, and that of an oxide of Al and Ti 1.5 eV too high. So a change in the barrier for electrons between insulators was no better than predicting none.", "caveats": ["By our own rule, a cell is partly crystallised if its cations' strongest Bragg peak is over half a perfect crystal's. Glassy ones have 0.15 to 0.4 of it, and some lie between.", "The hybrid's gaps of these glasses can miss those of real films by about 2 eV either way. Silica's is 9.9 eV against a measured 8.9 (Afanas'ev and Stesmans, 2000), and MgO's barriers on GaN are 2.3 eV for holes and 0.1 for electrons, against a measured 1.2 and 2.8 (Supardan and colleagues, 2019)."], "against_photoemission": "This very pair wasn't compared. In the check's SiO₂ on 4H-SiC, the insulator's conduction edge over the channel's valence edge is 0.13 eV above one group's measured value, and the barrier for holes is 0.88 eV above one group's measured value. This design may miss by another amount.", "quench_ps": 13.8, "partly_crystallised": false, "strongest_bragg_peak_of_the_cations": 0.226, "barriers_ev": {"electrons": 2.827, "holes": 2.908}, "r2scan_gap_at_one_k_point_ev": 1.68, "largest_force_left_ev_angstrom": 0.029, "structure_from_learned_potential": {"lattice_angstrom": [[9.228, 5.328, 0.0], [-9.228, 5.328, 0.0], [0.0, 0.0, 47.098]], "sites_fractional": [["Si", 0.9967, 0.5019, 0.5824], ["Si", 0.1743, 0.8396, 0.5825], ["Si", 0.0037, 0.0048, 0.5809], ["Si", 0.1715, 0.3361, 0.583], ["Si", 0.3394, 0.6726, 0.5825], ["Si", 0.337, 0.1661, 0.5824], ["Si", 0.507, 0.506, 0.5825], ["Si", 0.6689, 0.837, 0.5808], ["Si", 0.5049, 0.0015, 0.5802], ["Si", 0.6689, 0.3422, 0.5816], ["Si", 0.8381, 0.6724, 0.579], ["Si", 0.8368, 0.177, 0.584], ["C", 0.1682, 0.6685, 0.5704], ["C", 0.3381, 0.0027, 0.5678], ["C", 0.172, 0.1707, 0.5688], ["C", 0.3377, 0.504, 0.5701], ["C", 0.5024, 0.8351, 0.5668], ["C", 0.4999, 0.3359, 0.5689], ["C", 0.6695, 0.6715, 0.5674], ["C", 0.8357, 0.0074, 0.5696], ["C", 0.6701, 0.1737, 0.5695], ["C", 0.8351, 0.5033, 0.5669], ["C", 0.0067, 0.8387, 0.5683], ["C", 0.0043, 0.3376, 0.5695], ["Si", 0.1668, 0.6669, 0.5291], ["Si", 0.3339, 0.0004, 0.5282], ["Si", 0.1679, 0.1677, 0.5286], ["Si", 0.3342, 0.5007, 0.529], ["Si", 0.5, 0.8331, 0.5277], ["Si", 0.4996, 0.3335, 0.5286], ["Si", 0.6664, 0.6672, 0.5279], ["Si", 0.8335, 0.0018, 0.5288], ["Si", 0.6676, 0.1682, 0.5287], ["Si", 0.8335, 0.5, 0.5277], ["Si", 0.0016, 0.8344, 0.5282], ["Si", 0.0006, 0.3338, 0.529], ["C", 0.1667, 0.5, 0.5151], ["C", 0.3333, 0.8333, 0.5151], ["C", 0.1667, 1.0, 0.5151], ["C", 0.3333, 0.3333, 0.5151], ["C", 0.5, 0.6667, 0.5151], ["C", 0.5, 0.1667, 0.5151], ["C", 0.6667, 0.5, 0.5151], ["C", 0.8333, 0.8333, 0.5151], ["C", 0.6667, 1.0, 0.5151], ["C", 0.8333, 0.3333, 0.5151], ["C", 0.0, 0.6667, 0.5151], ["C", 0.0, 0.1667, 0.5151], ["Si", 0.1667, 0.5, 0.4749], ["Si", 0.3333, 0.8333, 0.4749], ["Si", 0.1667, 1.0, 0.4749], ["Si", 0.3333, 0.3333, 0.4749], ["Si", 0.5, 0.6667, 0.4749], ["Si", 0.5, 0.1667, 0.4749], ["Si", 0.6667, 0.5, 0.4749], ["Si", 0.8333, 0.8333, 0.4749], ["Si", 0.6667, 1.0, 0.4749], ["Si", 0.8333, 0.3333, 0.4749], ["Si", 0.0, 0.6667, 0.4749], ["Si", 0.0, 0.1667, 0.4749], ["C", 0.1667, 0.6667, 0.4615], ["C", 0.3333, 0.0, 0.4615], ["C", 0.1667, 0.1667, 0.4615], ["C", 0.3333, 0.5, 0.4615], ["C", 0.5, 0.8333, 0.4615], ["C", 0.5, 0.3333, 0.4615], ["C", 0.6667, 0.6667, 0.4615], ["C", 0.8333, 0.0, 0.4615], ["C", 0.6667, 0.1667, 0.4615], ["C", 0.8333, 0.5, 0.4615], ["C", 0.0, 0.8333, 0.4615], ["C", 0.0, 0.3333, 0.4615], ["Si", 0.1667, 0.6667, 0.4215], ["Si", 0.3333, 0.0, 0.4215], ["Si", 0.1667, 0.1667, 0.4215], ["Si", 0.3333, 0.5, 0.4215], ["Si", 0.5, 0.8333, 0.4215], ["Si", 0.5, 0.3333, 0.4215], ["Si", 0.6667, 0.6667, 0.4215], ["Si", 0.8333, 0.0, 0.4215], ["Si", 0.6667, 0.1667, 0.4215], ["Si", 0.8333, 0.5, 0.4215], ["Si", 0.0, 0.8333, 0.4215], ["Si", 0.0, 0.3333, 0.4215], ["C", 1.0, 0.5, 0.4082], ["C", 0.1667, 0.8333, 0.4082], ["C", 0.0, 0.0, 0.4082], ["C", 0.1667, 0.3333, 0.4082], ["C", 0.3333, 0.6667, 0.4082], ["C", 0.3333, 0.1667, 0.4082], ["C", 0.5, 0.5, 0.4082], ["C", 0.6667, 0.8333, 0.4082], ["C", 0.5, 1.0, 0.4082], ["C", 0.6667, 0.3333, 0.4082], ["C", 0.8333, 0.6667, 0.4082], ["C", 0.8333, 0.1667, 0.4082], ["Si", 1.0, 0.5, 0.368], ["Si", 0.1667, 0.8333, 0.368], ["Si", 0.0, 0.0, 0.368], ["Si", 0.1667, 0.3333, 0.368], ["Si", 0.3333, 0.6667, 0.368], ["Si", 0.3333, 0.1667, 0.368], ["Si", 0.5, 0.5, 0.368], ["Si", 0.6667, 0.8333, 0.368], ["Si", 0.5, 1.0, 0.368], ["Si", 0.6667, 0.3333, 0.368], ["Si", 0.8333, 0.6667, 0.368], ["Si", 0.8333, 0.1667, 0.368], ["C", 0.1667, 0.6667, 0.3546], ["C", 0.3333, 0.0, 0.3546], ["C", 0.1667, 0.1667, 0.3546], ["C", 0.3333, 0.5, 0.3546], ["C", 0.5, 0.8333, 0.3546], ["C", 0.5, 0.3333, 0.3546], ["C", 0.6667, 0.6667, 0.3546], ["C", 0.8333, 0.0, 0.3546], ["C", 0.6667, 0.1667, 0.3546], ["C", 0.8333, 0.5, 0.3546], ["C", 0.0, 0.8333, 0.3546], ["C", 0.0, 0.3333, 0.3546], ["H", 0.1667, 0.6667, 0.3319], ["H", 0.3333, 0.0, 0.3319], ["H", 0.1667, 0.1667, 0.3319], ["H", 0.3333, 0.5, 0.3319], ["H", 0.5, 0.8333, 0.3319], ["H", 0.5, 0.3333, 0.3319], ["H", 0.6667, 0.6667, 0.3319], ["H", 0.8333, 0.0, 0.3319], ["H", 0.6667, 0.1667, 0.3319], ["H", 0.8333, 0.5, 0.3319], ["H", 0.0, 0.8333, 0.3319], ["H", 0.0, 0.3333, 0.3319], ["Si", 0.9933, 0.4976, 0.9993], ["Si", 0.1591, 0.8345, 0.9994], ["Si", 0.0016, 0.0009, 0.0017], ["Si", 0.1678, 0.3335, 0.0001], ["Si", 0.3238, 0.6639, 0.9985], ["Si", 0.3331, 0.1719, 0.0], ["Si", 0.5008, 0.5061, 0.9995], ["Si", 0.6638, 0.8288, 0.9996], ["Si", 0.4895, 0.9934, 0.9986], ["Si", 0.6638, 0.3332, 0.999], ["Si", 0.8342, 0.6702, 0.0014], ["Si", 0.8311, 0.1663, 0.0069], ["C", 0.1598, 0.6665, 0.0126], ["C", 0.3291, 0.0007, 0.0127], ["C", 0.1659, 0.1682, 0.014], ["C", 0.3315, 0.5014, 0.0131], ["C", 0.496, 0.8308, 0.0121], ["C", 0.5006, 0.3373, 0.0129], ["C", 0.6665, 0.6674, 0.0143], ["C", 0.8308, 0.999, 0.0129], ["C", 0.6615, 0.1634, 0.0122], ["C", 0.8292, 0.4988, 0.0131], ["C", 0.9984, 0.8349, 0.0155], ["C", 0.9991, 0.3334, 0.0135], ["Si", 0.1653, 0.6669, 0.0529], ["Si", 0.3321, 0.9996, 0.053], ["Si", 0.1673, 0.167, 0.0537], ["Si", 0.3335, 0.5006, 0.0531], ["Si", 0.4985, 0.8321, 0.0527], ["Si", 0.5005, 0.3348, 0.0531], ["Si", 0.6662, 0.6663, 0.0537], ["Si", 0.8327, 0.999, 0.0541], ["Si", 0.6649, 0.1659, 0.0538], ["Si", 0.8325, 0.5002, 0.0533], ["Si", 0.0004, 0.8335, 0.0543], ["Si", 0.0007, 0.3341, 0.0541], ["C", 0.1667, 0.5, 0.0667], ["C", 0.3333, 0.8333, 0.0667], ["C", 0.1667, 1.0, 0.0667], ["C", 0.3333, 0.3333, 0.0667], ["C", 0.5, 0.6667, 0.0667], ["C", 0.5, 0.1667, 0.0667], ["C", 0.6667, 0.5, 0.0667], ["C", 0.8333, 0.8333, 0.0667], ["C", 0.6667, 1.0, 0.0667], ["C", 0.8333, 0.3333, 0.0667], ["C", 0.0, 0.6667, 0.0667], ["C", 0.0, 0.1667, 0.0667], ["Si", 0.1667, 0.5, 0.1069], ["Si", 0.3333, 0.8333, 0.1069], ["Si", 0.1667, 1.0, 0.1069], ["Si", 0.3333, 0.3333, 0.1069], ["Si", 0.5, 0.6667, 0.1069], ["Si", 0.5, 0.1667, 0.1069], ["Si", 0.6667, 0.5, 0.1069], ["Si", 0.8333, 0.8333, 0.1069], ["Si", 0.6667, 1.0, 0.1069], ["Si", 0.8333, 0.3333, 0.1069], ["Si", 0.0, 0.6667, 0.1069], ["Si", 0.0, 0.1667, 0.1069], ["C", 0.1667, 0.6667, 0.1203], ["C", 0.3333, 0.0, 0.1203], ["C", 0.1667, 0.1667, 0.1203], ["C", 0.3333, 0.5, 0.1203], ["C", 0.5, 0.8333, 0.1203], ["C", 0.5, 0.3333, 0.1203], ["C", 0.6667, 0.6667, 0.1203], ["C", 0.8333, 0.0, 0.1203], ["C", 0.6667, 0.1667, 0.1203], ["C", 0.8333, 0.5, 0.1203], ["C", 0.0, 0.8333, 0.1203], ["C", 0.0, 0.3333, 0.1203], ["Si", 0.1667, 0.6667, 0.1604], ["Si", 0.3333, 0.0, 0.1604], ["Si", 0.1667, 0.1667, 0.1604], ["Si", 0.3333, 0.5, 0.1604], ["Si", 0.5, 0.8333, 0.1604], ["Si", 0.5, 0.3333, 0.1604], ["Si", 0.6667, 0.6667, 0.1604], ["Si", 0.8333, 0.0, 0.1604], ["Si", 0.6667, 0.1667, 0.1604], ["Si", 0.8333, 0.5, 0.1604], ["Si", 0.0, 0.8333, 0.1604], ["Si", 0.0, 0.3333, 0.1604], ["C", 1.0, 0.5, 0.1736], ["C", 0.1667, 0.8333, 0.1736], ["C", 0.0, 0.0, 0.1736], ["C", 0.1667, 0.3333, 0.1736], ["C", 0.3333, 0.6667, 0.1736], ["C", 0.3333, 0.1667, 0.1736], ["C", 0.5, 0.5, 0.1736], ["C", 0.6667, 0.8333, 0.1736], ["C", 0.5, 1.0, 0.1736], ["C", 0.6667, 0.3333, 0.1736], ["C", 0.8333, 0.6667, 0.1736], ["C", 0.8333, 0.1667, 0.1736], ["Si", 1.0, 0.5, 0.2138], ["Si", 0.1667, 0.8333, 0.2138], ["Si", 0.0, 0.0, 0.2138], ["Si", 0.1667, 0.3333, 0.2138], ["Si", 0.3333, 0.6667, 0.2138], ["Si", 0.3333, 0.1667, 0.2138], ["Si", 0.5, 0.5, 0.2138], ["Si", 0.6667, 0.8333, 0.2138], ["Si", 0.5, 1.0, 0.2138], ["Si", 0.6667, 0.3333, 0.2138], ["Si", 0.8333, 0.6667, 0.2138], ["Si", 0.8333, 0.1667, 0.2138], ["C", 0.1667, 0.6667, 0.2272], ["C", 0.3333, 0.0, 0.2272], ["C", 0.1667, 0.1667, 0.2272], ["C", 0.3333, 0.5, 0.2272], ["C", 0.5, 0.8333, 0.2272], ["C", 0.5, 0.3333, 0.2272], ["C", 0.6667, 0.6667, 0.2272], ["C", 0.8333, 0.0, 0.2272], ["C", 0.6667, 0.1667, 0.2272], ["C", 0.8333, 0.5, 0.2272], ["C", 0.0, 0.8333, 0.2272], ["C", 0.0, 0.3333, 0.2272], ["H", 0.1667, 0.6667, 0.25], ["H", 0.3333, 0.0, 0.25], ["H", 0.1667, 0.1667, 0.25], ["H", 0.3333, 0.5, 0.25], ["H", 0.5, 0.8333, 0.25], ["H", 0.5, 0.3333, 0.25], ["H", 0.6667, 0.6667, 0.25], ["H", 0.8333, 0.0, 0.25], ["H", 0.6667, 0.1667, 0.25], ["H", 0.8333, 0.5, 0.25], ["H", 0.0, 0.8333, 0.25], ["H", 0.0, 0.3333, 0.25], ["Si", 0.6424, 0.8819, 0.8645], ["O", 0.0392, 0.1531, 0.6611], ["O", 0.6233, 0.1113, 0.694], ["Si", 0.5991, 0.6556, 0.7211], ["Si", 0.6944, 0.7756, 0.8121], ["Si", 0.8863, 0.0775, 0.8279], ["O", 0.8562, 0.6931, 0.9671], ["O", 0.7366, 0.565, 0.661], ["O", 0.2458, 0.5441, 0.765], ["O", 0.5939, 0.7891, 0.7355], ["Si", 0.3576, 0.8139, 0.8367], ["O", 0.522, 0.3375, 0.747], ["O", 0.4817, 0.8674, 0.8618], ["O", 0.0575, 0.5798, 0.7328], ["O", 0.6886, 0.6531, 0.9216], ["O", 0.1331, 0.8399, 0.9648], ["O", 0.0726, 0.1728, 0.7778], ["Si", 0.4297, 0.2451, 0.7194], ["O", 0.9664, 0.4893, 0.6167], ["O", 0.3199, 0.0467, 0.923], ["Si", 0.6385, 0.9123, 0.7584], ["Si", 0.3835, 0.94, 0.7381], ["O", 0.1797, 0.3347, 0.6176], ["Si", 0.2473, 0.5421, 0.7992], ["O", 0.3461, 0.8275, 0.9182], ["O", 0.5199, 0.9662, 0.7581], ["Mg", 0.4519, 0.1705, 0.8218], ["Si", 0.8048, 0.7771, 0.9002], ["O", 0.9669, 0.3324, 0.7584], ["O", 0.53, 0.295, 0.6907], ["Si", 0.1387, 0.3199, 0.6512], ["O", 0.6531, 0.8381, 0.6155], ["O", 0.8023, 0.0444, 0.7533], ["Mg", 0.9198, 0.7756, 0.8352], ["O", 0.5113, 0.9831, 0.6147], ["Si", 0.5142, 0.8425, 0.6287], ["O", 0.7655, 0.041, 0.8518], ["O", 0.6747, 0.8162, 0.9656], ["O", 0.7813, 0.337, 0.6635], ["O", 0.1161, 0.5983, 0.9221], ["O", 0.1877, 0.7172, 0.8481], ["Si", 0.6955, 0.4513, 0.7449], ["Si", 0.1653, 0.3396, 0.9316], ["O", 0.3913, 0.009, 0.6609], ["O", 0.9538, 0.8558, 0.92], ["O", 0.7198, 0.8701, 0.8929], ["O", 0.1504, 0.4003, 0.7174], ["Mg", 0.2242, 0.9416, 0.7922], ["O", 0.8836, 0.5478, 0.8298], ["O", 0.7731, 0.4698, 0.7756], ["O", 0.8518, 0.7384, 0.8715], ["O", 0.4819, 0.7154, 0.9273], ["O", 0.6608, 0.3139, 0.9652], ["Si", 0.3491, 0.2049, 0.9318], ["Si", 0.1045, 0.4716, 0.7429], ["O", 0.0896, 0.5196, 0.8086], ["Si", 0.012, 0.0012, 0.6487], ["O", 0.6988, 0.604, 0.7386], ["O", 0.2841, 0.2506, 0.7144], ["O", 0.2687, 0.1438, 0.8063], ["Si", 0.68, 0.2867, 0.6915], ["Si", 0.0598, 0.6379, 0.8236], ["O", 0.2835, 0.4027, 0.6702], ["O", 0.6753, 0.3736, 0.6162], ["O", 0.222, 0.2322, 0.9203], ["Si", 0.6903, 0.5265, 0.6286], ["O", 0.0374, 0.3882, 0.6575], ["Si", 0.5848, 0.6746, 0.9436], ["O", 0.6711, 0.7149, 0.6912], ["Si", 0.4303, 0.9869, 0.9307], ["Si", 0.1749, 0.2258, 0.8065], ["O", 0.3395, 0.196, 0.9664], ["Si", 0.2759, 0.0015, 0.638], ["Si", 0.484, 0.9651, 0.6814], ["O", 0.0638, 0.7788, 0.809], ["O", 0.5267, 0.8646, 0.6625], ["O", 0.9997, 0.9877, 0.9674], ["O", 0.7558, 0.3841, 0.7203], ["O", 0.8485, 0.1569, 0.8028], ["O", 0.3898, 0.0857, 0.7277], ["O", 0.1979, 0.8591, 0.617], ["O", 0.5389, 0.5156, 0.6171], ["O", 0.1671, 0.3307, 0.9663], ["O", 0.3786, 0.9598, 0.8205], ["Si", 0.7398, 0.4924, 0.8085], ["O", 0.2645, 0.4032, 0.809], ["O", 0.0096, 0.0107, 0.6147], ["Si", 0.6498, 0.2924, 0.9305], ["O", 0.8138, 0.4011, 0.9193], ["O", 0.5918, 0.1232, 0.9213], ["O", 0.1512, 0.9906, 0.6587], ["O", 0.5115, 0.532, 0.9652], ["O", 0.2312, 0.8635, 0.7548], ["O", 0.9387, 0.7457, 0.6991], ["Si", 0.9243, 0.1797, 0.7715], ["Si", 0.8147, 0.7231, 0.678], ["O", 0.8274, 0.6637, 0.6131], ["O", 0.9682, 0.4652, 0.966], ["O", 0.8388, 0.2061, 0.6188], ["O", 0.3676, 0.6974, 0.6172], ["O", 0.4353, 0.5276, 0.7175], ["O", 0.8657, 0.8622, 0.6576], ["O", 0.605, 0.3569, 0.8215], ["O", 0.2745, 0.4951, 0.9193], ["O", 0.3387, 0.1447, 0.6172], ["O", 0.3852, 0.8643, 0.7081], ["Mg", 0.0733, 0.7533, 0.7247], ["O", 0.5161, 0.3204, 0.9221], ["Si", 0.9881, 0.8424, 0.9525], ["Si", 0.8959, 0.3524, 0.6391], ["Si", 0.3016, 0.6598, 0.9292], ["O", 0.6178, 0.753, 0.8423], ["O", 0.3636, 0.6957, 0.8143], ["O", 0.628, 0.8293, 0.7882], ["O", 0.0012, 0.3095, 0.9255], ["Si", 0.9768, 0.4491, 0.9314], ["O", 0.8625, 0.9153, 0.8176], ["Si", 0.2877, 0.3989, 0.7046], ["O", 0.0595, 0.1677, 0.8337], ["O", 0.2964, 0.656, 0.9651], ["O", 0.4658, 0.9828, 0.9648], ["O", 0.7291, 0.6454, 0.8078]]}, "structure_after_r2scan": {"lattice_angstrom": [[9.228, 5.328, 0.0], [-9.228, 5.328, 0.0], [0.0, 0.0, 47.098]], "sites_fractional": [["Si", 0.9957, 0.4985, 0.5825], ["Si", 0.1728, 0.8369, 0.5824], ["Si", 0.0024, 0.0008, 0.5809], ["Si", 0.1693, 0.3316, 0.5826], ["Si", 0.3374, 0.6684, 0.5818], ["Si", 0.3375, 0.1629, 0.5824], ["Si", 0.5051, 0.5026, 0.5822], ["Si", 0.6688, 0.8338, 0.5803], ["Si", 0.5041, 0.9981, 0.5803], ["Si", 0.6676, 0.3392, 0.5818], ["Si", 0.8361, 0.6684, 0.5795], ["Si", 0.8363, 0.1739, 0.5837], ["C", 0.1668, 0.6659, 0.5703], ["C", 0.3376, 0.9995, 0.5678], ["C", 0.1711, 0.1669, 0.5689], ["C", 0.3357, 0.5001, 0.5699], ["C", 0.5019, 0.8324, 0.5666], ["C", 0.4992, 0.3331, 0.5688], ["C", 0.6688, 0.6684, 0.5673], ["C", 0.8355, 0.0048, 0.5695], ["C", 0.669, 0.1708, 0.5696], ["C", 0.8345, 0.5007, 0.5672], ["C", 0.0046, 0.8349, 0.5685], ["C", 0.0035, 0.3351, 0.5693], ["Si", 0.1663, 0.6663, 0.5291], ["Si", 0.3339, 0.9998, 0.5282], ["Si", 0.1679, 0.1669, 0.5287], ["Si", 0.3339, 0.4999, 0.529], ["Si", 0.4999, 0.8328, 0.5277], ["Si", 0.4994, 0.333, 0.5286], ["Si", 0.6664, 0.6667, 0.5279], ["Si", 0.8336, 0.0015, 0.5288], ["Si", 0.6673, 0.1678, 0.5288], ["Si", 0.8334, 0.4996, 0.528], ["Si", 0.0011, 0.8335, 0.5284], ["Si", 0.0004, 0.3334, 0.5289], ["C", 0.1667, 0.5, 0.5151], ["C", 0.3333, 0.8333, 0.5151], ["C", 0.1667, 1.0, 0.5151], ["C", 0.3333, 0.3333, 0.5151], ["C", 0.5, 0.6667, 0.5151], ["C", 0.5, 0.1667, 0.5151], ["C", 0.6667, 0.5, 0.5151], ["C", 0.8333, 0.8333, 0.5151], ["C", 0.6667, 1.0, 0.5151], ["C", 0.8333, 0.3333, 0.5151], ["C", 0.0, 0.6667, 0.5151], ["C", 0.0, 0.1667, 0.5151], ["Si", 0.1667, 0.5, 0.4749], ["Si", 0.3333, 0.8333, 0.4749], ["Si", 0.1667, 1.0, 0.4749], ["Si", 0.3333, 0.3333, 0.4749], ["Si", 0.5, 0.6667, 0.4749], ["Si", 0.5, 0.1667, 0.4749], ["Si", 0.6667, 0.5, 0.4749], ["Si", 0.8333, 0.8333, 0.4749], ["Si", 0.6667, 1.0, 0.4749], ["Si", 0.8333, 0.3333, 0.4749], ["Si", 0.0, 0.6667, 0.4749], ["Si", 0.0, 0.1667, 0.4749], ["C", 0.1667, 0.6667, 0.4615], ["C", 0.3333, 0.0, 0.4615], ["C", 0.1667, 0.1667, 0.4615], ["C", 0.3333, 0.5, 0.4615], ["C", 0.5, 0.8333, 0.4615], ["C", 0.5, 0.3333, 0.4615], ["C", 0.6667, 0.6667, 0.4615], ["C", 0.8333, 0.0, 0.4615], ["C", 0.6667, 0.1667, 0.4615], ["C", 0.8333, 0.5, 0.4615], ["C", 0.0, 0.8333, 0.4615], ["C", 0.0, 0.3333, 0.4615], ["Si", 0.1667, 0.6667, 0.4215], ["Si", 0.3333, 0.0, 0.4215], ["Si", 0.1667, 0.1667, 0.4215], ["Si", 0.3333, 0.5, 0.4215], ["Si", 0.5, 0.8333, 0.4215], ["Si", 0.5, 0.3333, 0.4215], ["Si", 0.6667, 0.6667, 0.4215], ["Si", 0.8333, 0.0, 0.4215], ["Si", 0.6667, 0.1667, 0.4215], ["Si", 0.8333, 0.5, 0.4215], ["Si", 0.0, 0.8333, 0.4215], ["Si", 0.0, 0.3333, 0.4215], ["C", 1.0, 0.5, 0.4082], ["C", 0.1667, 0.8333, 0.4082], ["C", 0.0, 0.0, 0.4082], ["C", 0.1667, 0.3333, 0.4082], ["C", 0.3333, 0.6667, 0.4082], ["C", 0.3333, 0.1667, 0.4082], ["C", 0.5, 0.5, 0.4082], ["C", 0.6667, 0.8333, 0.4082], ["C", 0.5, 1.0, 0.4082], ["C", 0.6667, 0.3333, 0.4082], ["C", 0.8333, 0.6667, 0.4082], ["C", 0.8333, 0.1667, 0.4082], ["Si", 1.0, 0.5, 0.368], ["Si", 0.1667, 0.8333, 0.368], ["Si", 0.0, 0.0, 0.368], ["Si", 0.1667, 0.3333, 0.368], ["Si", 0.3333, 0.6667, 0.368], ["Si", 0.3333, 0.1667, 0.368], ["Si", 0.5, 0.5, 0.368], ["Si", 0.6667, 0.8333, 0.368], ["Si", 0.5, 1.0, 0.368], ["Si", 0.6667, 0.3333, 0.368], ["Si", 0.8333, 0.6667, 0.368], ["Si", 0.8333, 0.1667, 0.368], ["C", 0.1667, 0.6667, 0.3546], ["C", 0.3333, 0.0, 0.3546], ["C", 0.1667, 0.1667, 0.3546], ["C", 0.3333, 0.5, 0.3546], ["C", 0.5, 0.8333, 0.3546], ["C", 0.5, 0.3333, 0.3546], ["C", 0.6667, 0.6667, 0.3546], ["C", 0.8333, 0.0, 0.3546], ["C", 0.6667, 0.1667, 0.3546], ["C", 0.8333, 0.5, 0.3546], ["C", 0.0, 0.8333, 0.3546], ["C", 0.0, 0.3333, 0.3546], ["H", 0.1667, 0.6667, 0.3319], ["H", 0.3333, 0.0, 0.3319], ["H", 0.1667, 0.1667, 0.3319], ["H", 0.3333, 0.5, 0.3319], ["H", 0.5, 0.8333, 0.3319], ["H", 0.5, 0.3333, 0.3319], ["H", 0.6667, 0.6667, 0.3319], ["H", 0.8333, 0.0, 0.3319], ["H", 0.6667, 0.1667, 0.3319], ["H", 0.8333, 0.5, 0.3319], ["H", 0.0, 0.8333, 0.3319], ["H", 0.0, 0.3333, 0.3319], ["Si", 0.9935, 0.4963, 0.9992], ["Si", 0.16, 0.8334, 0.9996], ["Si", 0.0011, 0.9994, 0.0013], ["Si", 0.1673, 0.332, 0.0], ["Si", 0.3248, 0.6632, 0.9984], ["Si", 0.3328, 0.1703, 1.0], ["Si", 0.4999, 0.5041, 0.9996], ["Si", 0.6633, 0.8271, 0.9994], ["Si", 0.49, 0.9929, 0.9988], ["Si", 0.6638, 0.3323, 0.9991], ["Si", 0.8343, 0.6685, 0.0015], ["Si", 0.831, 0.1657, 0.0068], ["C", 0.1606, 0.6653, 0.0124], ["C", 0.3295, 0.0001, 0.0128], ["C", 0.1655, 0.1667, 0.0138], ["C", 0.331, 0.5001, 0.013], ["C", 0.4964, 0.8302, 0.012], ["C", 0.5002, 0.3358, 0.0128], ["C", 0.6663, 0.666, 0.0142], ["C", 0.8305, 0.9979, 0.0127], ["C", 0.6612, 0.1627, 0.0124], ["C", 0.8295, 0.4976, 0.0131], ["C", 0.9985, 0.834, 0.0154], ["C", 0.9993, 0.3326, 0.0135], ["Si", 0.1652, 0.6667, 0.0528], ["Si", 0.332, 0.9994, 0.053], ["Si", 0.1671, 0.1666, 0.0535], ["Si", 0.3333, 0.5002, 0.053], ["Si", 0.4986, 0.8319, 0.0526], ["Si", 0.5004, 0.3346, 0.053], ["Si", 0.6661, 0.666, 0.0536], ["Si", 0.8326, 0.9989, 0.054], ["Si", 0.665, 0.1657, 0.0538], ["Si", 0.8324, 0.4999, 0.0532], ["Si", 0.0005, 0.8335, 0.0542], ["Si", 0.0007, 0.3338, 0.0541], ["C", 0.1667, 0.5, 0.0667], ["C", 0.3333, 0.8333, 0.0667], ["C", 0.1667, 1.0, 0.0667], ["C", 0.3333, 0.3333, 0.0667], ["C", 0.5, 0.6667, 0.0667], ["C", 0.5, 0.1667, 0.0667], ["C", 0.6667, 0.5, 0.0667], ["C", 0.8333, 0.8333, 0.0667], ["C", 0.6667, 1.0, 0.0667], ["C", 0.8333, 0.3333, 0.0667], ["C", 0.0, 0.6667, 0.0667], ["C", 0.0, 0.1667, 0.0667], ["Si", 0.1667, 0.5, 0.1069], ["Si", 0.3333, 0.8333, 0.1069], ["Si", 0.1667, 1.0, 0.1069], ["Si", 0.3333, 0.3333, 0.1069], ["Si", 0.5, 0.6667, 0.1069], ["Si", 0.5, 0.1667, 0.1069], ["Si", 0.6667, 0.5, 0.1069], ["Si", 0.8333, 0.8333, 0.1069], ["Si", 0.6667, 1.0, 0.1069], ["Si", 0.8333, 0.3333, 0.1069], ["Si", 0.0, 0.6667, 0.1069], ["Si", 0.0, 0.1667, 0.1069], ["C", 0.1667, 0.6667, 0.1203], ["C", 0.3333, 0.0, 0.1203], ["C", 0.1667, 0.1667, 0.1203], ["C", 0.3333, 0.5, 0.1203], ["C", 0.5, 0.8333, 0.1203], ["C", 0.5, 0.3333, 0.1203], ["C", 0.6667, 0.6667, 0.1203], ["C", 0.8333, 0.0, 0.1203], ["C", 0.6667, 0.1667, 0.1203], ["C", 0.8333, 0.5, 0.1203], ["C", 0.0, 0.8333, 0.1203], ["C", 0.0, 0.3333, 0.1203], ["Si", 0.1667, 0.6667, 0.1604], ["Si", 0.3333, 0.0, 0.1604], ["Si", 0.1667, 0.1667, 0.1604], ["Si", 0.3333, 0.5, 0.1604], ["Si", 0.5, 0.8333, 0.1604], ["Si", 0.5, 0.3333, 0.1604], ["Si", 0.6667, 0.6667, 0.1604], ["Si", 0.8333, 0.0, 0.1604], ["Si", 0.6667, 0.1667, 0.1604], ["Si", 0.8333, 0.5, 0.1604], ["Si", 0.0, 0.8333, 0.1604], ["Si", 0.0, 0.3333, 0.1604], ["C", 1.0, 0.5, 0.1736], ["C", 0.1667, 0.8333, 0.1736], ["C", 0.0, 0.0, 0.1736], ["C", 0.1667, 0.3333, 0.1736], ["C", 0.3333, 0.6667, 0.1736], ["C", 0.3333, 0.1667, 0.1736], ["C", 0.5, 0.5, 0.1736], ["C", 0.6667, 0.8333, 0.1736], ["C", 0.5, 1.0, 0.1736], ["C", 0.6667, 0.3333, 0.1736], ["C", 0.8333, 0.6667, 0.1736], ["C", 0.8333, 0.1667, 0.1736], ["Si", 1.0, 0.5, 0.2138], ["Si", 0.1667, 0.8333, 0.2138], ["Si", 0.0, 0.0, 0.2138], ["Si", 0.1667, 0.3333, 0.2138], ["Si", 0.3333, 0.6667, 0.2138], ["Si", 0.3333, 0.1667, 0.2138], ["Si", 0.5, 0.5, 0.2138], ["Si", 0.6667, 0.8333, 0.2138], ["Si", 0.5, 1.0, 0.2138], ["Si", 0.6667, 0.3333, 0.2138], ["Si", 0.8333, 0.6667, 0.2138], ["Si", 0.8333, 0.1667, 0.2138], ["C", 0.1667, 0.6667, 0.2272], ["C", 0.3333, 0.0, 0.2272], ["C", 0.1667, 0.1667, 0.2272], ["C", 0.3333, 0.5, 0.2272], ["C", 0.5, 0.8333, 0.2272], ["C", 0.5, 0.3333, 0.2272], ["C", 0.6667, 0.6667, 0.2272], ["C", 0.8333, 0.0, 0.2272], ["C", 0.6667, 0.1667, 0.2272], ["C", 0.8333, 0.5, 0.2272], ["C", 0.0, 0.8333, 0.2272], ["C", 0.0, 0.3333, 0.2272], ["H", 0.1667, 0.6667, 0.25], ["H", 0.3333, 0.0, 0.25], ["H", 0.1667, 0.1667, 0.25], ["H", 0.3333, 0.5, 0.25], ["H", 0.5, 0.8333, 0.25], ["H", 0.5, 0.3333, 0.25], ["H", 0.6667, 0.6667, 0.25], ["H", 0.8333, 0.0, 0.25], ["H", 0.6667, 0.1667, 0.25], ["H", 0.8333, 0.5, 0.25], ["H", 0.0, 0.8333, 0.25], ["H", 0.0, 0.3333, 0.25], ["Si", 0.6297, 0.835, 0.8642], ["O", 0.0205, 0.1386, 0.6603], ["O", 0.6243, 0.0852, 0.6927], ["Si", 0.6146, 0.6239, 0.7223], ["Si", 0.6789, 0.7196, 0.8138], ["Si", 0.8705, 0.0222, 0.8264], ["O", 0.8584, 0.6903, 0.9673], ["O", 0.7193, 0.5552, 0.6621], ["O", 0.2378, 0.4826, 0.7675], ["O", 0.5612, 0.7162, 0.7404], ["Si", 0.3408, 0.752, 0.8377], ["O", 0.5199, 0.3095, 0.7482], ["O", 0.4649, 0.81, 0.8628], ["O", 0.0424, 0.5255, 0.7394], ["O", 0.6896, 0.64, 0.923], ["O", 0.136, 0.8389, 0.965], ["O", 0.0651, 0.1034, 0.7785], ["Si", 0.4286, 0.2153, 0.7208], ["O", 0.9654, 0.4829, 0.6169], ["O", 0.322, 0.0448, 0.9225], ["Si", 0.6244, 0.8553, 0.7602], ["Si", 0.3832, 0.9073, 0.7384], ["O", 0.1724, 0.3234, 0.6171], ["Si", 0.2316, 0.4778, 0.8015], ["O", 0.3529, 0.8273, 0.9183], ["O", 0.5184, 0.9243, 0.7578], ["Mg", 0.4385, 0.1076, 0.8244], ["Si", 0.8079, 0.7548, 0.9005], ["O", 0.9754, 0.2603, 0.7522], ["O", 0.5279, 0.2641, 0.692], ["Si", 0.1322, 0.3042, 0.6506], ["O", 0.6526, 0.8316, 0.615], ["O", 0.7928, 0.9739, 0.7531], ["Mg", 0.91, 0.7219, 0.8363], ["O", 0.5106, 0.9756, 0.6147], ["Si", 0.5118, 0.8325, 0.6278], ["O", 0.7405, 0.9888, 0.848], ["O", 0.6729, 0.812, 0.9654], ["O", 0.781, 0.3246, 0.664], ["O", 0.1193, 0.5983, 0.922], ["O", 0.1704, 0.6569, 0.8489], ["Si", 0.6953, 0.4116, 0.7467], ["Si", 0.1647, 0.3364, 0.9316], ["O", 0.3858, 0.989, 0.6611], ["O", 0.9568, 0.8452, 0.9199], ["O", 0.7254, 0.8472, 0.8917], ["O", 0.185, 0.4081, 0.7154], ["Mg", 0.211, 0.8814, 0.7925], ["O", 0.8684, 0.4928, 0.8318], ["O", 0.7644, 0.4179, 0.7777], ["O", 0.8517, 0.7009, 0.8734], ["O", 0.4851, 0.7084, 0.9259], ["O", 0.6613, 0.3133, 0.9651], ["Si", 0.3492, 0.2021, 0.9318], ["Si", 0.1063, 0.4237, 0.7436], ["O", 0.0727, 0.4571, 0.8097], ["Si", 0.0116, 0.9928, 0.6487], ["O", 0.7115, 0.5692, 0.74], ["O", 0.2854, 0.2257, 0.715], ["O", 0.2557, 0.0811, 0.809], ["Si", 0.6795, 0.2596, 0.6918], ["Si", 0.0433, 0.5769, 0.8243], ["O", 0.2812, 0.3683, 0.6681], ["O", 0.6718, 0.3693, 0.6165], ["O", 0.2218, 0.229, 0.9201], ["Si", 0.683, 0.5201, 0.6291], ["O", 0.0411, 0.3833, 0.6575], ["Si", 0.5861, 0.6693, 0.9437], ["O", 0.7228, 0.7329, 0.6994], ["Si", 0.4333, 0.9864, 0.9309], ["Si", 0.1609, 0.1616, 0.808], ["O", 0.3388, 0.1919, 0.9662], ["Si", 0.2788, 0.9979, 0.638], ["Si", 0.4797, 0.9427, 0.6807], ["O", 0.0489, 0.7168, 0.8088], ["O", 0.5216, 0.8431, 0.6617], ["O", 0.9986, 0.9833, 0.967], ["O", 0.7531, 0.3452, 0.7217], ["O", 0.8466, 0.1065, 0.8002], ["O", 0.392, 0.0575, 0.7305], ["O", 0.1946, 0.8562, 0.617], ["O", 0.5339, 0.5106, 0.6168], ["O", 0.1655, 0.3272, 0.9662], ["O", 0.3637, 0.8961, 0.8208], ["Si", 0.7243, 0.4355, 0.8104], ["O", 0.248, 0.3384, 0.8108], ["O", 0.0055, 0.9999, 0.6148], ["Si", 0.6512, 0.2929, 0.9306], ["O", 0.8154, 0.4009, 0.9193], ["O", 0.5943, 0.1236, 0.9213], ["O", 0.161, 0.0023, 0.6584], ["O", 0.509, 0.5277, 0.9653], ["O", 0.2287, 0.8205, 0.754], ["O", 0.9601, 0.7053, 0.6948], ["Si", 0.9217, 0.1145, 0.7694], ["Si", 0.8315, 0.7086, 0.6791], ["O", 0.8219, 0.6556, 0.6137], ["O", 0.9699, 0.4637, 0.9659], ["O", 0.84, 0.2016, 0.6186], ["O", 0.3646, 0.6896, 0.6164], ["O", 0.4699, 0.4943, 0.7088], ["O", 0.8774, 0.8451, 0.6583], ["O", 0.5909, 0.2964, 0.8228], ["O", 0.2744, 0.4917, 0.9192], ["O", 0.3459, 0.1409, 0.617], ["O", 0.3837, 0.8394, 0.7073], ["Mg", 0.0756, 0.6971, 0.7238], ["O", 0.5159, 0.3183, 0.9219], ["Si", 0.9901, 0.8384, 0.9527], ["Si", 0.8978, 0.3463, 0.6393], ["Si", 0.3054, 0.6579, 0.9291], ["O", 0.6073, 0.699, 0.8445], ["O", 0.3479, 0.6302, 0.8167], ["O", 0.6131, 0.7828, 0.7913], ["O", 0.0017, 0.3084, 0.925], ["Si", 0.9791, 0.449, 0.9313], ["O", 0.8483, 0.8581, 0.8179], ["Si", 0.3038, 0.3766, 0.7021], ["O", 0.0414, 0.107, 0.8344], ["O", 0.3024, 0.6562, 0.9649], ["O", 0.4675, 0.9827, 0.9649], ["O", 0.7096, 0.5865, 0.8094]]}, "definitions": "The barrier for holes is the channel's valence edge less the insulator's, and that for electrons is the insulator's conduction edge less the channel's. By our own rule, the glass's valence edge passes over one filled level for every 20 anions, which in oxides usually puts it 0.2 to 0.7 eV under the highest, and with nitrogen can put it further. Its conduction edge passes over up to as many empty levels that are spread over fewer than ten atoms.", "run_times": ["r²SCAN and HSE06 on the channel's crystal (8 atoms): 8 s on 16 vCPUs (Intel Xeon).", "melt, quench and vibrations of the glass with PET-MAD, 6 runs (116 atoms): 1,085 to 1,237 s each on 4 vCPUs (Intel Xeon).", "r²SCAN relaxation of the glass in the DFT code, 6 runs (116 atoms): 180 to 485 s each on 16 vCPUs (AMD EPYC, Intel Xeon).", "levels of the glass in the DFT code, once with HSE06 and twice with dielectric-dependent PBE0, 6 runs (116 atoms): 208 to 313 s each on 16 vCPUs (AMD EPYC).", "melt and quench of the insulator on the channel with PET-MAD, 10 runs (290 atoms): 781 to 7,022 s each on 16 vCPUs (AMD EPYC, Intel Xeon).", "r²SCAN relaxation of the stack in the DFT code, 10 runs (386 atoms): 155 to 644 s each on 16 vCPUs (AMD EPYC, Intel Xeon)."]}